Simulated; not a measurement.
{"formula": "Mn2Mo3O8", "space_group": "P6_3mc", "property": "relaxed structure and ground state", "method": {"name": "RPBE", "program": "dft", "in_general": "The crystal is relaxed with density functional theory in a plane-wave PAW code, using RPBE, a GGA functional, with spin. DFT starts from a learned potential's guess (PET-MAD or PET-OMat) where that lies near the starting structure, and from the starting structure too where the guess goes far. A few collinear magnetic orders are tried wherever a moment survives, and the relaxation keeps the starting symmetry unless such an order lowers it. All this is at 0 K, for perfectly ordered crystals, without zero-point energy, spin–orbit coupling, a Hubbard U or long-range dispersion forces."}, "values": {"volume_Å3_per_atom": 11.93, "density_g_per_cm3": 5.63, "formation_energy_eV_per_atom": -1.673, "band_gap_eV": 0.9, "least_direct_gap_eV": 0.99, "magnetic_order": "ferrimagnetic", "net_spin_moment_μB_per_formula_unit": 0.0, "largest_atomic_spin_moment_μB": 4.04}, "structure": {"cell": {"a": 5.863, "c": 10.423}, "sites": [["Mn", "2b", "1/3", "2/3", 0], ["Mn", "2b", "1/3", "2/3", 0.4361], ["Mo", "6c", 0.1451, 0.8549, 0.701], ["O", "2a", 0, 0, 0.0648], ["O", "2b", "1/3", "2/3", 0.8032], ["O", "6c", 0.164, 0.836, 0.315], ["O", "6c", 0.4882, 0.5118, 0.5901]], "relaxed_in": "RPBE", "starting_structure": "a measured one from the Crystallography Open Database", "before_relaxation": {"space_group": "P6_3mc", "cell": {"a": 5.8, "c": 10.242}, "sites": [["Mn", "2b", "1/3", "2/3", 0], ["Mn", "2b", "1/3", "2/3", 0.4382], ["Mo", "6c", 0.1459, 0.8541, 0.702], ["O", "2a", 0, 0, 0.0642], ["O", "2b", "1/3", "2/3", 0.8036], ["O", "6c", 0.1646, 0.8354, 0.3166], ["O", "6c", 0.4874, 0.5126, 0.5918]]}}, "measured": ["Measured at an unlisted temperature: a = 5.800 Å and c = 10.242 Å (Abe et al., Journal of Solid State Chemistry, 2009; COD 1563739). The relaxed volume is 4.0% larger. In the measured cell, the relaxed fractional coordinates put every atom within 0.02 Å of its measured place."], "notes_on_the_results": {"notes": ["Relaxed Mn₂Mo₃O₈: space group P6_3mc, 26 atoms in the primitive cell, 11.93 Å³ per atom, 5.63 g/cm³", "Neighbours: Mn1 has 4 O (3 at 2.04 and 1 at 2.05 Å) [MnO₄ tetrahedron, angles 100 to 117°]. Mn2 has 6 O (3 at 2.13 and 3 at 2.25 Å) [MnO₆ octahedron, angles 75 to 98°]. Mo has 6 O at 1.98 to 2.19 Å and 2 Mo at 2.55 Å [MoO₆ octahedron, uneven bonds, angles 79 to 101°]. O1 has 3 Mo at 2.05 Å. O2 has 1 Mn at 2.05 Å and 3 Mo at 2.19 Å. O3 has 2 Mo at 1.98 Å and 1 Mn at 2.13 Å. O4 has 2 Mn at 2.04 and 2.25 Å and 2 Mo at 2.11 Å. The shortest Mn–Mo distance is 3.36 Å and Mn–Mn 3.45 Å.", "DFT ends in this structure from the starting structure. From a learned potential's guess it ends with 20 of the 26 atoms over 0.15 Å from their places here, by up to 0.50 Å for O, in a cell that is strained by up to 5%. That is 1062 meV higher for all 26 atoms together, though on another k-mesh.", "Formation energy: −1.673 eV per atom, from α-Mn (space group I-43m, taken as ferrimagnetic, unlike the real metal), bcc Mo (space group Im-3m) and O₂ molecules.", "Magnetism: ferrimagnetic, with no net moment. Spins are opposed in all of the Mn1–Mn2 pairs at 3.45 Å and in all at 4.55 Å. The moments within atomic spheres, whose radii are about 0.4 of each atom's shortest bond and so grow with it, are Mn1 3.88, Mn2 −4.04 μB.", "This is the lowest state found from 11 collinear starts. On the structure relaxed from parallel spins, rougher runs with fewer k-points give the states these energies in meV per Mn, by the share of Mn1–Mn2 pairs that are opposed: this order (all at 3.46 Å and all at 4.52 Å), −32; all at 3.46 Å and none at 4.52 Å, −29; 2/3 at 3.46 Å and all at 4.52 Å, −24; 2/3 at 3.46 Å and none at 4.52 Å, −24; parallel, 0. With each relaxed and with the full k-points, this state lies 33 meV per Mn below parallel spins. The list leaves out further states, from −19.9 up.", "Band gap (RPBE): 0.90 eV, from the top of the valence bands at M in the spin of the negative moments to the bottom of the conduction bands at M in the other. The least direct gap within one spin is 0.99 eV, at M."]}, "run_times": {"this_calculation": ["RPBE single point, 23 runs (26 atoms, spin-polarised): from 17 s (48 k-points) to 76 s (192 k-points) on 4 vCPUs, summing to 12 min.", "RPBE single point, 15 runs (spin-polarised): from 16 s (26 atoms, 196 k-points) to 2.4 min (52 atoms, 54 k-points, light settings) on 16 vCPUs, summing to 10 min.", "RPBE relaxation, 8 runs (spin-polarised): from 9 s (26 atoms, 75 k-points, 2 steps) to 1.8 min (26 atoms, 144 k-points, 12 steps) on 16 vCPUs, summing to 4.3 min.", "RPBE single point with band energies, 3 runs (26 atoms, 196 k-points, spin-polarised): from 17 s (bands at 9 k-points) to 37 s (bands at 17 k-points) on 16 vCPUs, summing to 87 s.", "Together these used 5.1 vCPU-hours."]}}